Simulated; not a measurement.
{"formula": "Ba2PrWO6", "space_group": "C2/m", "property": "refractive index and optical absorption", "method": {"name": "r²SCAN+U by independent particles, moved to HSE06's gap, without excitons, local fields, phonons or spin–orbit coupling", "program": "our DFT code", "known_error": "We have no test on magnets or with 4f electrons held in the core, and in our tests on 54 other crystals with direct gaps over 1.2 eV, it missed the refractive index measured below the gap by 3% on average."}, "notes": ["In a magnet one shift for all transitions is crude, and those within an ion's own shell, which colour many such crystals, are missing. If p, d or f levels of W form a band edge, spin–orbit coupling mixes them, which can brighten a weak or forbidden transition, though not one that parity forbids, and can shrink the spread between polarisations. The 4f electrons of Pr are held in the core, so every transition from or to them is missing, and the real crystal can absorb light below these onsets.", "Spin–orbit coupling, which is left out, may change the gap and this spectrum.", "Spin–orbit coupling, which is left out, may lower the onsets.", "The onsets share the error of HSE06's gap. In our one test on a magnet of a 4d or 5d metal HSE06's gap was about 2 eV wider than the measured one, and in 44 magnetic insulators of 3d metals it missed by 0.7 eV on average.", "The remaining notes are on the crystal's structure and ground state.", "Pr is calculated as trivalent, with its 4f electrons held in the core, so their moment and levels are left out. Its PAW file is pslibrary's, regenerated with an added f projector that was set by agreement with VASP.", "Pr's filled 4f level can really lie above the anions' bands, and narrow the gap greatly.", "VASP's runs for spin–orbit coupling didn't start from the ground state's filling of the orbitals, and with a U they may have ended in others.", "The gap in r²SCAN+U may be too narrow, but a U on Mo or W can also open a gap in a crystal that is really a metal.", "The ground state's values with spin–orbit coupling are our DFT code's without it, plus the changes that VASP finds in r²SCAN+U, since our DFT code can't add it with our PAW files that hold 4f electrons in the core.", "The magnetic orders were compared without spin–orbit coupling, which is strong on W, and can change which is lowest.", "r²SCAN+U can choose the wrong magnetic order, or give one to a crystal that really has none.", "A U can give moments to a compound with one d electron that really has none, as it does the metal SrVO₃, and VO₂, whose ions really pair."], "caution": "Some of these results are doubtful; see the notes after them.", "structure": {"cell": {"a": 10.402, "b": 6.114, "c": 6.155, "beta": 125.57}, "sites": [["Ba", "4i", 0.2476, 0, 0.7387], ["Pr", "2a", 0, 0, 0], ["W", "2d", 0, 0.5, 0.5], ["O", "4i", 0.2783, 0, 0.2131], ["O", "8j", 0.036, 0.2668, 0.3072]], "relaxed_in": "r²SCAN+U (U = 3 eV on W)", "starting_structure": "a calculated one from the Alexandria database"}, "values": {"refractive_index_at_long_wavelengths": 2.19, "electronic_permittivity": 4.82, "refractive_index_at_589_nm": 2.33, "refractive_index_at_589_nm_by_polarisation": {"at 25° from a": 2.24, "at 43° from b": 2.36, "at 44° from c": 2.39}, "birefringence_at_long_wavelengths": 0.043, "birefringence_at_589_nm": 0.144, "abbe_number": null, "onset_of_direct_absorption_at_1_per_μm_eV": 2.46, "onset_above_band_gap_eV": 1.57, "onset_of_direct_absorption_at_10_per_μm_eV": 2.58, "direct_absorption_at_589_nm_per_μm": 0.33, "efficiency_of_an_ideal_solar_cell_0.5_μm_thick_by_direct_absorption_percent": 7.2}, "ground_state": {"method": "r²SCAN+U", "program": "our DFT code", "energy_above_hull_meV_per_atom": 26, "magnetic_order_without_4f_moments": "antiferromagnetic"}, "notes_on_the_results": {"notes": ["Every transition is moved down by 0.12 eV, which makes the least direct gap 1.01 eV, as in HSE06. The band gap in HSE06 is 0.89 eV, and without phonons nothing is absorbed between the two.", "The transition across r²SCAN+U's least direct gap is forbidden or nearly so: its Kane energy 2|p|²/m is under 0.01 eV. No transition at that point up to 3.0 eV higher has a mean Kane energy of 1 eV.", "Direct absorption that is under 1 per μm, but can still matter in a thick piece, begins at the least direct gap of 1.01 eV.", "Some polarisation reaches 1 per μm at 2.35 eV, but from 2.92 to 3.19 eV none does, and only at 3.51 eV do they all. The first polarisation lies at 17° from c and the last perpendicular to the bc plane, 86° apart. In between, the strongest absorption falls back to 0.03 per μm, at 3.04 eV.", "Up to 8 eV, the mean ε₂, smoothed by 0.1 eV, has peaks of 1.9 at 2.7 eV, 4.2 at 5.5 eV and 4.9 at 6.5 eV.", "Light of 589 nm lies above the direct gap, so the index there is the real part of a complex one, which we haven't tested and which can change fast with the wavelength. The mean index rises by 0.4087 from 656 to 486 nm, for an Abbe number of 3.3, which doesn't count, since the crystal absorbs at or near those wavelengths.", "Sunlight (AM1.5G) offers 52.1 mA/cm² above the band gap of 0.89 eV, of which a film 500 nm thick on a mirror, with no reflection at its front, absorbs 13.9 by direct transitions. With only the radiative loss of a perfect absorber with that gap, a film's efficiency would be 7.2%.", "A weaker band lies below the main absorption, and the onset at 1 per μm may be either's.", "HSE06 can hold up moments and open a false gap in a compound of a 4d or 5d metal that is really a metal, as many ruthenates and molybdates are.", "The remaining notes are on the crystal's structure and ground state.", "The lowest calculated mixture of competing phases rests on the fitted energy of W, with which that metal's compounds are usually off by 0.1 eV for each of its atoms, and seldom by over 0.3. Alloys and other metal-rich compounds of W are left out in r²SCAN+U, and one of them might lower the mixture."]}, "run_times": {"this_property": ["Our DFT code, HSE06 single point with band energies, 2 runs (20 atoms, 24 k-points, bands at 6 k-points, spin-polarised): 5.0 to 9.1 min each on 16 vCPUs (Intel Xeon).", "Our DFT code, PBEsol+U single point, 2 runs (20 atoms, 8 k-points, spin-polarised): 19 to 22 s each on 4 vCPUs (Intel Xeon).", "Our DFT code, PBEsol+U search for the lowest filling of the orbitals (20 atoms, 8 k-points, spin-polarised, light settings): 86 s on 4 vCPUs (Intel Xeon).", "Our DFT code, r²SCAN+U single point with independent-particle optics (20 atoms, 108 k-points, 187 bands, k·p interpolation between the k-points, spin-polarised): 2.2 min on 16 vCPUs (Intel Xeon).", "Our DFT code, r²SCAN+U single point with independent-particle optics (20 atoms, 108 k-points, 1 k-point for the optics, 67 empty bands, spin-polarised): 81 s on 16 vCPUs (Intel Xeon).", "Together these used 4.8 vCPU-hours."]}}